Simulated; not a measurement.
{"formula": "Mg5TiPt6", "space_group": "Immm", "property": "plasma frequency and Fermi velocity", "method": {"name": "r²SCAN", "program": "The DFT code and BoltzTraP2 26.3.1", "known_error": "In our tests on 28 metals, its plasma frequencies missed the measured ones by 13% in the median and were mostly too high, most of all in the magnets Fe and FeSn, at 1.7 and 2.6 times the measured."}, "notes": ["BoltzTraP2 interpolated the bands from 485 irreducible k-points. The sums over the Fermi surface are at 300 K, without spin–orbit coupling. The plasma frequency is Drude's, unscreened. All electrons are taken to have one mean free path λ, which isn't calculated. Correlations that make electrons heavier are left out."], "structure": {"cell": {"a": 4.208, "b": 7.075, "c": 12.505}, "sites": [["Mg", "2a", 0, 0, 0], ["Mg", "4i", 0, 0, 0.3272], ["Mg", "4j", 0.5, 0, 0.1619], ["Ti", "2d", 0.5, 0, 0.5], ["Pt", "4h", 0, 0.2333, 0.5], ["Pt", "8l", 0, 0.2586, 0.1647]], "relaxed_in": "r²SCAN", "starting_structure": "a calculated one from the Alexandria database"}, "values": {"plasma_frequency_eV": 4.75, "rms_fermi_velocity_1e5_m_per_s": 6.95, "resistivity_times_mean_free_path_1e-16_ohm_m2": 15.9, "lowest_plasma_frequency_eV": 2.81, "highest_plasma_frequency_eV": 6.73, "resistivity_times_mean_free_path_along_best_axis_1e-16_ohm_m2": 8.18, "resistivity_times_mean_free_path_along_worst_axis_1e-16_ohm_m2": 43.5}, "ground_state": {"method": "r²SCAN", "program": "dft", "energy_above_hull_meV_per_atom": 3, "magnetic_order": "none"}, "notes_on_the_results": {"notes": ["The plasma frequency is 6.73 eV along b, 3.79 along a and 2.81 along c, with a root mean square of 4.75. On their own k-mesh, these sums have 0.28 states per eV and atom at the Fermi level.", "The resistivity times λ is 8.18 × 10⁻¹⁶ Ω m² along b, 22.9 along a and 43.5 along c, with a harmonic mean of 15.9."]}, "run_times": {"this_property": ["r²SCAN single point with band energies, 5 runs (12 atoms, 240 k-points): from 10 s (bands at 77 k-points) to 21 s (bands at 320 k-points) on 16 vCPUs (AMD EPYC), summing to 80 s.", "BoltzTraP2, band interpolation and Boltzmann transport, 3 runs (12 atoms, 5 bands): from 6 s (77 irreducible k-points) to 8 s (485 irreducible k-points) on 4 vCPUs (Intel Xeon), summing to 21 s.", "Together these used 23 vCPU-minutes."]}}